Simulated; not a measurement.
{"formula": "Mg2Ga8Al", "space_group": "P4/mmm", "property": "optical response and colour of a metal", "method": {"name": "r²SCAN", "program": "dft", "known_error": "In our tests on 21 metals, its reflectance near 633 nm missed the measured one by 4 percentage points in the median, but by 19 to 28 in copper, TiN and AuAl₂, and in an earlier test by 38 in VN."}, "notes": ["The spectrum is that of independent particles, without local fields or spin–orbit coupling. The free electrons' damping isn't calculated, but taken as 0.1 eV. The transitions between bands are smeared by 0.1 eV, and their lifetimes, which would smooth peaks and dips, are left out.", "A reflectance is a flat surface's at normal incidence, and the colour is that of its mirror reflection in daylight. They and ε are means over polarisations. The film is free-standing and has that mean ε, and the sunlight is AM1.5G. The sphere is far smaller than the wavelength, and a value for a range is a mean over photon energy.", "The lowest plasmon is taken as the first energy at which ε₁ rises through zero with an ε₂ under 2, or under 5 if that zero is sharp. The strongest peak of energy loss can lie far higher. Over 8 eV ε₁ often grazes zero, so the plasmon can be many eV wide, and another zero could have counted. Its energy hasn't been tested against measurement."], "values": {"unscreened_plasma_energy_of_free_electrons_eV": 8.41, "least_unscreened_plasma_energy_over_polarisations_eV": 7.79, "polarisation_of_plasmon_and_onset": "across c", "lowest_plasmon_eV": 13.81, "interband_onset_eV": null, "reflectance_percent": {"450 nm": 85, "550 nm": 84, "633 nm": 85, "650 nm": 85}, "permittivity_at_633_nm": {"ε1": -43, "ε2": 29}, "interband_ε2": {"0.5 eV": 153, "0.75 eV": 110, "1 eV": 84, "1.25 eV": 51, "1.5 eV": 50, "2 eV": 26, "3 eV": 9.4, "5 eV": 2.1}, "plasmonic_quality_−ε1/ε2_at_633_nm": 1.5, "colour_CIELAB": {"L*": 94, "a*": 1, "b*": 0, "C*": 1}, "sunlight_absorbed_by_an_opaque_piece_percent": 14, "daylight_through_a_10_nm_film_percent": 10, "width_of_hyperbolic_range_eV": 0.0, "absorption_of_a_small_sphere_in_water_um2_per_um3": {"400 to 700 nm": 4.5, "700 to 1350 nm": 1.4}, "mean_interband_ε2_from_800_to_2500_nm": 84}, "structure": {"cell": {"a": 4.091, "c": 11.937}, "sites": [["Mg", "2g", 0, 0, 0.3275], ["Ga", "2e", 0, 0.5, 0.5], ["Ga", "2h", 0.5, 0.5, 0.317], ["Ga", "4i", 0, 0.5, 0.1484], ["Al", "1a", 0, 0, 0]], "relaxed_in": "r²SCAN", "starting_structure": "a calculated one from the Alexandria database"}, "ground_state": {"method": "r²SCAN", "program": "dft", "energy_above_hull_meV_per_atom": 90, "magnetic_order": "none"}, "notes_on_the_results": {"notes": ["The free electrons' plasma energy is 8.41 eV (8.7 across c and 7.8 along c). The plasmon is given for light polarised across c, where the crystal conducts best. With the transitions between bands, the lowest plasmon lies at 13.81 eV, where that polarisation's ε₁ rises through zero and ε₂, with the free electrons' part, is 0.07.", "For light polarised across c, the ε₂ of the transitions between bands is already over 1 at 0.3 eV, the lowest energy that is looked at, so no onset is given. A clear window, in which it stays under 1 just above the plasmon, is looked for only where the plasmon lies under 5 eV.", "The absorption of a small sphere of it in water has no strong, clear peak between 0.5 and 5 eV, but rises to 44 μm² per μm³ by 5 eV. The sphere's plasmon needs ε₁ near −3.5 and a small ε₂."]}, "run_times": {"this_property": ["r²SCAN single point with independent-particle optics (11 atoms, 288 k-points, 126 bands, k·p interpolation between the k-points): 2.3 min on 4 vCPUs (AMD EPYC)."]}}